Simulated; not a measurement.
{"formula": "Ca8Mg2Sn", "space_group": "Immm", "property": "Mössbauer parameters", "of": {"nucleus": "119Sn"}, "method": {"name": "r²SCAN", "program": "dft", "known_error": "In our tests its isomer shifts missed 27 measured ones by 0.12 mm/s on average, and its splittings were typically a quarter off, and too large for tin(II)."}, "notes": ["The parameters are for atoms at rest. Velocities are for the γ ray of 23.87 keV. The splitting has the sign of eQVzz, for the excited level's tabulated quadrupole moment Q of −132 mb (Stone, IAEA, INDC(NDS)-0833, 2021).", "The isomer shift is against CaSnO₃ or SnO₂, from the density at the nucleus by a straight line that is fitted to the measured shifts of 27 sites. How well it ranks similar crystals hasn't been tested.", "Spin–orbit coupling is left out, which can move the gradients at and beside Sn. In our tests it moved some heavy elements' by next to nothing, and Bi's in Bi₂Se₃ by over half.", "Where the asymmetry is near 1, the signs and Vzz's axis say little."], "caution": "The crystal's structure or ground state is in some doubt; see the notes after the results.", "values": {"sites": {"Sn": {"isomer_shift_mm_per_s": 1.91, "quadrupole_splitting_mm_per_s": 1.1, "Vzz_1e21_V_per_m2": -11.9, "asymmetry": 0.86, "Vzz_axis": "along b"}}}, "structure": {"cell": {"a": 5.687, "b": 7.969, "c": 17.384}, "sites": [["Ca", "4g", 0, 0.2606, 0], ["Ca", "4i", 0, 0, 0.1812], ["Ca", "8l", 0, 0.2366, 0.3582], ["Mg", "4j", 0.5, 0, 0.3169], ["Sn", "2b", 0, 0.5, 0.5]], "relaxed_in": "r²SCAN", "starting_structure": "a calculated one from the Alexandria database"}, "ground_state": {"method": "r²SCAN", "program": "dft", "energy_above_hull_meV_per_atom": 94, "magnetic_order": "none"}, "notes_on_the_results": {"notes": ["By Löwdin's projections, Sn's valence shell holds 1.51 s and 3.72 p electrons, of which the p orbital along the axis of Vzz holds 1.33 electrons, and the two across it 1.20 each on average. These counts move charge from anions to cations, so they compare only between sites with like neighbours, and to about 0.03 electron. In our tests an imbalance of under 0.2 electron followed the gradient poorly. In a few test crystals an s electron was worth about +3.6 mm/s of shift, and a p electron −0.4.", "The remaining notes are on the crystal's structure and ground state.", "The crystal's relaxation moved far from the starting structure."]}, "run_times": {"this_property": ["r²SCAN single point with electric field gradients, 2 runs (11 atoms): 11 s (240 k-points) and 13 s (480 k-points) on 16 vCPUs (AMD EPYC).", "r²SCAN single point (11 atoms, 240 k-points): 13 s on 16 vCPUs (AMD EPYC).", "Together these used 9.9 vCPU-minutes."]}}